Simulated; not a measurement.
{"material": "Pm-3m LuPd(110) on P4₂/mnm V₈N(100)", "family": "joints between two conductors", "design": {"substrate": "V8N", "film": "LuPd", "fit": 1}, "method": "One abrupt interface between two stoichiometric slabs in vacuum, at 0 K, with the film strained to the substrate. Indices are on the axes of each space group's standard setting. Each crystal was relaxed beforehand in r²SCAN+rVV10 in VASP. The learned potential PET-MAD ranked its faces and endings, and with D3 chose the arrangement, and but for magnetic metals and some other magnets set the film's thinning and inner displacements and each slab's far face, which DFT holds as they are. r²SCAN+rVV10 in our DFT code (PAW, 480 eV, dipole correction) relaxed up to 6 Å on each side of the interface, and the same atoms of each slab alone, for up to three pairs of endings. The values are those of the pair with the highest work of separation less the cost of its two cuts, which is the potential's less what the bare slabs gain in DFT.", "check_against_measurements": {"summary": "The works were compared with published values for 30 pairs. The 6 pairs of solid elements, whose values rest on estimated surface energies, were 0.27 J/m² off (root mean square), but the 24 of a metal on a carbide, nitride or boride, mostly measured as liquid drops and then raised by 28% (the median by which the solid metals' calculated surface energies exceed their liquids' measured surface tensions), were 1.3 J/m² too high on average, and their differences hardly beat predicting none (1.15 against 1.26 J/m²). The work functions of 41 faces, nearly all of elements, were 0.31 eV off, and 0.11 eV too low on average. Works between other compounds, and the distance, are unchecked. About a fifth of the library was added after this comparison: most of its magnets, ordered alloys and semimetals, every crystal of over 24 atoms, and those with Pr, Nd or a noble gas.", "properties": {"work of separation": {"bar": "missed, with an error in a change of 1.18 J/m², against a bar of 0.45 and 1.44 for predicting no change", "least_change_taken_as_resolved": "1.45 J/m²"}, "contact potential": {"bar": "missed, with an error in a change of 0.41 eV, against a bar of 0.30 and 0.82 for predicting no change", "least_change_taken_as_resolved": "0.45 eV"}}}, "known_limit": "Where our DFT code holds a lanthanide's 4f shell in the core, it uses pslibrary's PAW files with an added f projector. That projector was set by agreement with VASP, so a repeat in VASP isn't wholly independent.", "warnings": ["The 4f electrons of Lu are held in the core, as for a trivalent atom, by pslibrary's PAW files with an added f projector that was set by agreement with VASP.", "Nothing tests how far the two crystals would react in time, or whether this interface could be grown. Other faces, endings or oxygen contents can give very different values."], "substrate": {"formula": "V8N", "space_group": "P4_2/mnm", "lattice_lengths_A": [8.673, 8.673, 2.954], "face": "(100)", "cells_in_the_ending": 1, "outer_planes_before_relaxing": "V₂, V₂ at 0.4 Å, N at 1.4 Å, V₃ at 2.4 Å", "on_the_relaxed_bare_face": "each element's outermost atom lies at a depth of 0.0 Å for V and 1.3 Å for N", "bare_work_function_eV": 4.85}, "film": {"formula": "LuPd", "space_group": "Pm-3m", "lattice_lengths_A": [3.395, 3.395, 3.395], "face": "(110)", "cells_in_the_ending": 1, "outer_planes_before_relaxing": "LuPd, LuPd at 2.4 Å", "on_the_relaxed_bare_face": "each element's outermost atom lies at a depth of 0.0 Å for Lu and 0.2 Å for Pd", "note": "The lattice lengths are the unstrained crystal's, and the bare levels the strained film's.", "bare_work_function_eV": 3.52}, "fit": "3 cells of LuPd(110) on 2 of V₈N(100), with [1-11] along [001], in 51.2 Å² and 84 atoms; the film is strained by +4.3% and +0.4% in the plane and −2.4% along its normal", "values": {"work_of_separation_J_per_m2": 3.44, "shortest_distance_across_A": 2.6, "contact_potential_eV": -1.33}, "standard_errors": {}, "definitions": {"work_of_separation_J_per_m2": "The energy to part the interface into two relaxed slabs, with the film still strained.", "shortest_distance_across_A": "The shortest distance between an atom of the substrate and one of the film.", "contact_potential_eV": "The film's work function less the substrate's, on the bare faces that join."}, "search": ["the learned potential PET-MAD, with D3's dispersion, relaxed 30 placings of 3 pairs of endings, and has a work of separation of 3.75 J/m² for this one", "V₈N ends, before relaxing and in one cell of its face, in V₂, V₂ at 0.4 Å, N at 1.4 Å, V₃ at 2.4 Å", "LuPd ends, before relaxing and in one cell of its face, in LuPd, LuPd at 2.4 Å"], "other_endings": ["in the same DFT with V₈N ending in V₂, V₂ at 2.0 Å, V₂ at 2.2 Å (the cut goes through a plane of V₄, and leaves it partly filled, with V₂), which ranks 0.71 J/m² behind: contact potential −0.43 eV and work of separation 2.98 J/m², with a bare work function of 3.96 eV for V₈N and Pd–V nearest across (its joined cell's furthest atom, of Pd, moved 1.17 Å)", "in the same DFT with V₈N ending in V₂, N at 1.0 Å, V₃ at 2.0 Å, V at 2.4 Å (the cut goes through a plane of V₃, and leaves it partly filled, with V₂), which ranks 1.07 J/m² behind: contact potential −0.47 eV and work of separation 2.62 J/m², with a bare work function of 3.99 eV for V₈N and Lu–N nearest across (its joined cell's furthest atom, of Pd, moved 0.65 Å)"], "bonding": "shortest distance across 2.60 Å (Pd–V, the film's atom first); contacts within 1.17 times their covalent radii and 0.7 Å of both atoms' shortest: Pd–V 21.5 per nm² at 2.60–3.27 Å, Lu–V 17.6 per nm² at 2.89–3.13 Å", "structure": {"cell_A": [[5.908, 0.0, 0.0], [0.0, 8.673, 0.0], [0.0, 0.0, 36.0]], "symbols": "V V V V N V V V V V V V V N V V V V V V V V N V V V V V V V V N V V V V V V V V N V V V V V V V V N V V V V Lu Pd Lu Pd Lu Pd Lu Pd Lu Pd Lu Pd Lu Pd Lu Pd Lu Pd Lu Pd Lu Pd Lu Pd Lu Pd Lu Pd Lu Pd", "substrate_atoms": 54, "positions_from_the_learned_potential_A": [[5.9, 7.17, 6.57], [1.48, 5.37, 6.99], [5.91, 3.3, 7.06], [1.47, 1.16, 7.21], [5.9, 8.62, 7.81], [1.47, 7.68, 8.9], [0.0, 5.48, 8.99], [1.48, 3.35, 9.08], [5.91, 1.3, 9.28], [1.48, 5.71, 10.94], [0.0, 7.68, 11.16], [1.48, 1.1, 11.28], [0.0, 3.36, 11.3], [1.48, 4.34, 12.28], [5.91, 5.32, 13.25], [1.48, 7.57, 13.27], [0.0, 1.0, 13.38], [1.48, 2.98, 13.63], [0.01, 7.35, 15.24], [1.49, 5.32, 15.51], [0.02, 3.22, 15.61], [1.47, 1.0, 15.62], [0.01, 0.06, 16.65], [1.46, 7.61, 17.4], [0.07, 5.42, 17.57], [1.51, 3.28, 17.7], [5.86, 1.4, 18.03], [2.95, 7.17, 6.57], [4.43, 5.37, 6.99], [2.95, 3.3, 7.06], [4.43, 1.16, 7.21], [2.95, 8.62, 7.81], [4.43, 7.68, 8.9], [2.95, 5.48, 8.99], [4.43, 3.35, 9.08], [2.95, 1.3, 9.28], [4.43, 5.71, 10.94], [2.96, 7.68, 11.16], [4.43, 1.1, 11.28], [2.95, 3.36, 11.3], [4.43, 4.34, 12.28], [2.95, 5.31, 13.26], [4.44, 7.57, 13.27], [2.96, 1.0, 13.38], [4.44, 2.97, 13.62], [2.96, 7.32, 15.22], [4.46, 5.33, 15.49], [2.97, 3.22, 15.6], [4.44, 0.99, 15.6], [2.95, 0.01, 16.6], [4.45, 7.63, 17.43], [3.02, 5.4, 17.58], [4.46, 3.37, 17.62], [2.97, 1.35, 17.92], [1.2, 0.29, 29.43], [4.15, 0.29, 29.2], [3.16, 7.51, 27.03], [2.18, 1.73, 27.16], [1.19, 0.29, 24.74], [4.15, 0.29, 24.74], [3.17, 7.51, 22.48], [2.28, 1.63, 22.48], [1.38, 0.04, 20.14], [4.28, 0.43, 20.1], [3.17, 3.18, 29.43], [0.21, 3.18, 29.2], [5.13, 1.73, 27.03], [4.15, 4.62, 27.16], [3.16, 3.18, 24.74], [0.21, 3.18, 24.74], [5.25, 1.75, 22.37], [4.18, 4.62, 22.46], [3.07, 3.19, 20.23], [0.04, 3.39, 19.98], [5.14, 6.07, 29.43], [2.18, 6.07, 29.2], [1.19, 4.62, 27.03], [0.21, 7.51, 27.16], [5.13, 6.07, 24.74], [2.18, 6.07, 24.74], [1.16, 4.7, 22.38], [0.17, 7.48, 22.41], [4.76, 6.17, 20.05], [1.74, 5.83, 19.81]], "relaxed_positions_A": [[5.9, 7.17, 6.57], [1.48, 5.37, 6.99], [5.91, 3.3, 7.06], [1.47, 1.16, 7.21], [5.9, 8.62, 7.81], [1.47, 7.68, 8.9], [0.0, 5.48, 8.99], [1.48, 3.35, 9.08], [5.91, 1.3, 9.28], [1.48, 5.71, 10.94], [0.0, 7.68, 11.16], [1.48, 1.1, 11.28], [0.0, 3.36, 11.3], [1.48, 4.34, 12.28], [5.91, 5.31, 13.26], [1.48, 7.57, 13.27], [0.01, 0.99, 13.39], [1.48, 2.97, 13.63], [0.01, 7.33, 15.25], [1.49, 5.31, 15.5], [0.02, 3.21, 15.6], [1.49, 0.98, 15.62], [0.02, 0.04, 16.67], [1.46, 7.58, 17.4], [0.02, 5.38, 17.58], [1.52, 3.32, 17.69], [5.93, 1.43, 18.01], [2.95, 7.17, 6.57], [4.43, 5.37, 6.99], [2.95, 3.3, 7.06], [4.43, 1.16, 7.21], [2.95, 8.62, 7.81], [4.43, 7.68, 8.9], [2.95, 5.48, 8.99], [4.43, 3.35, 9.08], [2.95, 1.3, 9.28], [4.43, 5.71, 10.94], [2.96, 7.68, 11.16], [4.43, 1.1, 11.28], [2.95, 3.36, 11.3], [4.43, 4.34, 12.28], [2.95, 5.3, 13.26], [4.44, 7.57, 13.28], [2.96, 0.99, 13.38], [4.44, 2.97, 13.62], [2.97, 7.31, 15.24], [4.45, 5.31, 15.49], [2.97, 3.22, 15.59], [4.44, 0.97, 15.62], [2.96, -0.02, 16.64], [4.47, 7.62, 17.44], [3.01, 5.36, 17.6], [4.42, 3.34, 17.63], [2.96, 1.34, 17.95], [1.19, 0.32, 29.48], [4.14, 0.33, 29.25], [3.16, 7.55, 27.09], [2.17, 1.77, 27.21], [1.19, 0.32, 24.79], [4.14, 0.32, 24.79], [3.18, 7.55, 22.53], [2.28, 1.59, 22.53], [1.34, -0.04, 20.15], [4.26, 0.49, 20.14], [3.16, 3.22, 29.48], [0.2, 3.22, 29.25], [5.13, 1.77, 27.09], [4.14, 4.66, 27.21], [3.16, 3.21, 24.79], [0.2, 3.21, 24.79], [5.25, 1.79, 22.38], [4.15, 4.68, 22.5], [2.97, 3.18, 20.29], [-0.05, 3.42, 19.99], [5.13, 6.11, 29.48], [2.17, 6.11, 29.25], [1.19, 4.66, 27.09], [0.21, 7.55, 27.21], [5.13, 6.1, 24.79], [2.17, 6.1, 24.79], [1.12, 4.76, 22.42], [0.17, 7.53, 22.49], [4.73, 6.19, 20.08], [1.72, 5.79, 19.83]], "largest_force_eV_per_A": 0.036}, "run_times": ["structure search with the learned potential PET-MAD and D3 (84 atoms): 140 s on 16 vCPUs (AMD EPYC).", "r²SCAN+rVV10 relaxation of a slab in our DFT code, 4 runs (30 to 84 atoms): 43 to 1,107 s each on 16 vCPUs (AMD EPYC).", "r²SCAN+rVV10 single point of a slab in our DFT code, 4 runs (30 to 84 atoms): 48 to 628 s each on 16 vCPUs (AMD EPYC).", "r²SCAN+rVV10 relaxation of a slab in our DFT code, 3 runs (54 atoms): 62 to 85 s each on 16 vCPUs (AMD EPYC).", "r²SCAN+rVV10 single point of a slab in our DFT code, 3 runs (54 atoms): 54 to 71 s each on 16 vCPUs (AMD EPYC, Intel Xeon)."]}